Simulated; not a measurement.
{"formula": "BaLa2PtO5", "space_group": "P4/mbm", "property": "point defect", "of": {"defect": "Mn on Pt's site"}, "method": {"name": "r²SCAN supercell at one k-point, searched from several starting structures in PBEsol, corrected for its size, and set against HSE06's band edges", "program": "VASP 6.6.1, with our DFT code for the band edges and the permittivity, and pydefect 0.10.1 for the correction", "known_error": "Twenty-nine levels of Ti to Cu, nearly all in tetrahedral semiconductors, were 0.2 eV from measured ones on average, but both in gaps of over 3.5 eV were 0.8 too high; formation energies were 0.5 eV off for Schottky and Frenkel pairs, nearly all in halides, and a like calculation of neutral oxygen vacancies was 0.8 eV off."}, "notes": ["Charges from +3 to −1 were calculated, in a supercell of 72 atoms whose images lie 11.4 Å apart. There, at one mean-value k-point, away from Γ, VASP relaxed 23 defect structures with PBEsol, and then, with r²SCAN, the best at each charge that the defect held. A relaxation stops, often at its first step in the second functional, once it is predicted to gain under 4 meV more in the first or 8 meV in the second, and that gain is counted. One that runs out of steps may have up to 50 meV left. The size correction (after Kumagai and Oba) uses a static permittivity of 27 to 31 by axis.", "Only the nearest neighbours are listed, so longer bonds may be left out. In such a compound of Pt, HSE06's gap may be too wide as well as too narrow, and the levels' depths err with it. The edges' error also passes into the formation energies of charged states, and of those with a shallow or localised carrier.", "The remaining notes are on the crystal's structure and ground state.", "In our tests on compounds of Rh, Ir, Pd, Pt or Au with oxygen or a halogen, the gap in r²SCAN was typically 30 to 50% narrower than HSE06's, which may itself be too wide.", "With spin–orbit coupling a gap in r²SCAN is usually too narrow, so it needn't be nearer the real one than the gap without."], "caution": "Some of these results are doubtful; see the notes after them.", "structure": {"cell": {"a": 6.908, "c": 5.945}, "sites": [["Ba", "2a", 0, 0, 0], ["La", "4h", 0.1753, 0.6753, 0.5], ["Pt", "2d", 0, 0.5, 0], ["O", "2b", 0, 0, 0.5], ["O", "8k", 0.3586, 0.8586, 0.2464]], "relaxed_in": "r²SCAN", "starting_structure": "a measured one from the Crystallography Open Database"}, "values": {"host_band_gap_eV": 3.67, "stable_charges": [1, 0], "transition_levels": [{"charges": "+1/0", "above_valence_band_eV": 1.77, "below_conduction_band_eV": 1.9}], "formation_energy_with_fermi_level_at_valence_band_top_eV": {"+1": -0.34, "0": 1.44}, "formation_energy_with_fermi_level_in_mid_gap_eV": 1.44, "growth_for_these_energies": {"favours_the_defect": "most", "chemical_potentials_from_elements_at_0_K_eV": {"Mn": -3.44, "Pt": 0.0}, "in_equilibrium_with": ["elemental Pt", "solid La₂O₃ from the Materials Project", "solid BaLa₂O₄ from the Materials Project", "solid Ba₄Mn₃O₁₀ from the Materials Project"]}, "unpaired_electrons": {"+1": 4, "0": 3}, "capture_of_a_carrier": {"charge_before": 1, "captures": "electron", "zero_phonon_line_eV": 1.9, "relaxation_energy_eV": 0.7, "mean_phonon_energy_meV": 48, "huang_rhys_factor": null, "classical_barrier_to_nonradiative_capture_eV": null, "emission_peak_if_radiative_eV": 1.19, "emission_width_at_300_K_eV": 0.51}}, "ground_state": {"method": "r²SCAN", "program": "our DFT code", "energy_above_hull_meV_per_atom": 0, "magnetic_order": "none"}, "notes_on_the_results": {"notes": ["Aligned by the mean electrostatic potential, HSE06's valence-band top lies 0.78 eV below r²SCAN's, and its conduction-band bottom 0.19 eV above r²SCAN's, whose gap is 2.70 eV with the supercell's settings. These values leave out spin–orbit coupling, which narrows the ground state's gap by 0.14 eV. Unless it is said below, a deep level stays put while those edges move, so its depth changes by that edge's shift.", "At a charge of +1, with four unpaired electrons and 95% of the atoms' spin on one Mn, it has 4 O at 1.88 Å, where Pt had 4 O at 2.01 Å. At a charge of 0, with three unpaired electrons and 96% of the atoms' spin on one Mn, it has 4 O at 1.90 Å, where Pt had 4 O at 2.01 Å.", "At a charge of +1 the defect can capture an electron from the conduction-band bottom, which frees 1.90 eV. The atoms then move, by 3.1 amu^½ Å in mass-weighted distance, and give 0.70 eV to phonons, so the emission peaks at 1.19 eV. Of that relaxation, 0.31 eV is the correction for the cell's size, mostly for the ions' polarisation beyond it. The motion and its forces are only those within the cell. By the forces that set off that motion, the phonons' mean energy is 48 meV. That makes the band 0.43 eV wide at half its height in the cold, and 0.51 eV at 300 K. The classical barrier to capture and the Huang–Rhys factor are too sensitive to the small forces that were left on the initial structure to be given. Any error in HSE06's gap passes into these energies. Stiff modes rule the phonons' mean energy, so a Huang–Rhys factor made from it would be a lower bound. This isn't the light of a transition within Mn's own d or f shells, which wasn't calculated. The electron is taken from its band's edge, though by this method it first traps itself in this crystal, by 0.69 eV, which would lower the zero-phonon line by as much. In our tests in GaN, this method's emission peaks were 0.15 to 0.9 eV too low.", "At a charge of +3 and +2 at least one starting structure didn't settle, or rearranged the whole cell, and is left out. Where Mn has a partly filled d or f shell, its levels are less sure, since r²SCAN misplaces such a shell. Much of the conduction-band bottom lies on La, whose 4f levels r²SCAN misplaces, so the defect's levels are less sure than usual.", "These numbers aren't settled, and are only for information. With the Fermi level at the valence-band top, the formation energy came out at 1.23 eV at a charge of +3.", "O₂ is taken as no richer than at 1000 K and 1 bar, and all else is at 0 K. Elemental Mn is taken as antiferromagnetic, body-centred cubic δ-Mn. That came out below α-Mn, the real form at room temperature, in the collinear magnetic orders that we calculated. With the Fermi level less than 0.34 eV above the valence-band top its energy is below zero, so it would form until it had pushed the Fermi level back."]}, "run_times": {"this_property": ["Our DFT code, r²SCAN single point (18 atoms, 36 k-points): 10 s on 4 vCPUs (AMD EPYC).", "Our DFT code, HSE06 single point with band energies (18 atoms, 36 k-points, bands at 4 k-points): 2.1 min on 16 vCPUs (AMD EPYC).", "Our DFT code, r²SCAN single point with band energies (18 atoms, 5×5×5 k-mesh, bands at 4 k-points): 15 s on 4 vCPUs (AMD EPYC).", "Our DFT code, r²SCAN DFPT Γ-point phonons, permittivity and Born charges with their ground state (18 atoms, 36 k-points, further k-points of its own for the field's response): 43 s on 16 vCPUs (AMD EPYC).", "pydefect, finite-size charge corrections, 24 runs: 2 to 4 s each on 4 vCPUs (AMD EPYC), summing to 51 s.", "Its runs, timed or not, include those on the perfect crystal, and any on an element, but not those behind its hull of competing phases."]}}